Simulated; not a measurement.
{"formula": "Ca2Al2Sn2O9", "space_group": "Pbcn", "property": "point defect", "of": {"defect": "La on Ca's site"}, "method": {"name": "r²SCAN supercell at one k-point, searched from several starting structures in PBEsol, corrected for its size, and set against HSE06's band edges", "program": "VASP 6.6.1, with our DFT code for the band edges and the permittivity, and pydefect 0.10.1 for the correction"}, "notes": ["Charges from +1 to −1 were calculated, in a supercell of 120 atoms whose images lie 10.5 Å apart. There, at one mean-value k-point, away from Γ, VASP relaxed eleven defect structures with PBEsol, and then, with r²SCAN, the best at each charge that the defect held. A relaxation stops, often at its first step in the second functional, once it is predicted to gain under 4 meV more in the first or 8 meV in the second, and that gain is counted. One that runs out of steps may have up to 50 meV left. The size correction (after Kumagai and Oba) uses a static permittivity of 9.0 to 9.9 by axis.", "The remaining notes are on the crystal's structure and ground state.", "The gap in r²SCAN is typically 20 to 30% too narrow, by our tests."], "caution": "Some of these results are doubtful; see the notes after them.", "structure": {"cell": {"a": 8.995, "b": 5.5, "c": 14.914}, "sites": [["Ca", "8d", 0.0669, 0.1376, 0.1459], ["Al", "8d", 0.1568, 0.3093, 0.5286], ["Sn", "8d", 0.1554, 0.3661, 0.834], ["O", "4c", 0, 0.4732, 0.25], ["O", "8d", 0.0146, 0.2279, 0.9259], ["O", "8d", 0.1618, 0.3089, 0.4095], ["O", "8d", 0.1674, 0.0353, 0.7723], ["O", "8d", 0.2271, 0.4199, 0.0717]], "relaxed_in": "r²SCAN", "starting_structure": "a measured one from the Crystallography Open Database"}, "values": {"host_band_gap_eV": 4.84, "stable_charges": [1, 0], "further_charges_may_be_stable": true, "transition_levels": [{"charges": "+1/0", "above_valence_band_eV": null, "below_conduction_band_eV": null}], "formation_energy_with_fermi_level_at_valence_band_top_eV": {"+1": -3.01, "0": null, "-1": 6.98}, "formation_energy_with_fermi_level_in_mid_gap_eV": -0.59, "growth_for_these_energies": {"favours_the_defect": "most", "chemical_potentials_from_elements_at_0_K_eV": {"La": -5.57, "Ca": -4.15}, "in_equilibrium_with": ["elemental Sn", "solid Al₂O₃ from the Materials Project", "solid LaAlO₃ from the Materials Project", "solid La₂Sn₂O₇ from the Materials Project"]}, "unpaired_electrons": {"+1": 0, "0": 1}}, "ground_state": {"method": "r²SCAN", "program": "our DFT code", "energy_above_hull_meV_per_atom": 0, "magnetic_order": "none"}, "notes_on_the_results": {"notes": ["Aligned by the mean electrostatic potential, HSE06's valence-band top lies 0.83 eV below r²SCAN's, and its conduction-band bottom 0.21 eV above r²SCAN's, whose gap is 3.79 eV with the supercell's settings. These values leave out spin–orbit coupling, which hardly changes the ground state's gap. Unless it is said below, a deep level stays put while those edges move, so its depth changes by that edge's shift.", "It isn't known whether the defect can turn negative.", "At a charge of +1, it has 7 O at 2.35 to 2.65 Å, where Ca had 7 O at 2.30 to 2.61 Å. At a charge of 0 the defect has the localised electron. 37% of its orbital is on one Sn, with 42% in all on five O nearby. The Sn's 6 bonds to O, of 2.05 to 2.20 Å, lengthen by between 0.11 and 0.16 Å.", "At a charge of −1 it or the atoms near it can rearrange, but the best such structure that was found misses being stable by 0.58 eV where it comes nearest: it has 7 O at 2.36 to 2.56 Å, where Ca had 7 O at 2.30 to 2.61 Å.", "The following capture's numbers are only for information, and aren't settled, since the energy of one of its two charges isn't. At a charge of 0 the defect can capture a hole from the valence-band top, which frees 4.57 eV. The atoms then move, by 2.1 amu^½ Å in mass-weighted distance, and give 1.28 eV to phonons, so the emission peaks at 3.29 eV. Of that relaxation, 0.29 eV is the correction for the cell's size, mostly for the ions' polarisation beyond it. The motion and its forces are only those within the cell. By the forces that set off that motion, the phonons' mean energy is 66 meV, and so the Huang–Rhys factor is 20. That makes the band 0.68 eV wide at half its height in the cold, and 0.74 eV at 300 K. The two states' parabolas cross 2.1 eV up, which is the classical barrier to capture without light. Any error in HSE06's gap passes into these energies.", "Where La has a partly filled d or f shell, its levels are less sure, since r²SCAN misplaces such a shell. At a charge of −1 the extra electrons spread widely from each of the search's usual starting structures that settled in PBEsol, whose conduction band lies too low. So four distorted starting structures were relaxed again at a k-point where that band lies 0.77 eV higher. The lowest structure that kept those electrons localised was relaxed in r²SCAN at the usual k-point, and kept them there too.", "At a charge of 0 the electron is loosely trapped. In our tests such ones came out up to 1.1 eV deeper than in HSE06, so that charge's energy and levels aren't settled.", "These numbers aren't settled, and are only for information. With the Fermi level at the valence-band top, the formation energy came out at 1.56 eV at a charge of 0. A localised carrier's energy is from an orbital of the distorted cell without it, and moves with its band edge from r²SCAN to HSE06. Counted from the valence-band top, the runs put the level (+1/0) at 4.57 eV.", "O₂ is taken as no richer than at 1000 K and 1 bar, and all else is at 0 K. With the Fermi level less than 3.01 eV above the valence-band top its energy is below zero, so it would form until it had pushed the Fermi level back.", "Only the nearest neighbours are listed, so longer bonds may be left out. HSE06 often makes so wide a gap too narrow, by a few tenths of an eV or, in the widest, by over 2 eV, so levels may lie further from one edge or both than is given, and one just inside the true gap may be missed. The edges' error also passes into the formation energies of charged states, and of those with a shallow or localised carrier."], "on_the_method": {"known_error": "Twenty donors' levels were 0.15 eV from measured ones on average, but the seven deeper than 0.1 eV were 0.4 off and the worst 1.4; formation energies were 0.5 eV off for Schottky and Frenkel pairs, nearly all in halides, and a like calculation of neutral oxygen vacancies was 0.8 eV off."}}, "run_times": {"this_property": ["Our DFT code, HSE06 single point with band energies (60 atoms, 8 k-points, bands at 1 k-point): 2.9 min on 32 vCPUs (Intel Xeon).", "Our DFT code, r²SCAN single point with band energies (60 atoms, 30 k-points, bands at 4 k-points): 17 s on 16 vCPUs (Intel Xeon).", "Our DFT code, r²SCAN DFPT Γ-point phonons, permittivity and Born charges with their ground state (60 atoms, 12 k-points, further k-points of its own for the field's response): 10 s on one H100 GPU.", "pydefect, finite-size charge corrections, 18 runs: 2 to 5 s each on 4 vCPUs (AMD EPYC), summing to 52 s.", "Its runs, timed or not, include those on the perfect crystal, and any on an element, but not those behind its hull of competing phases."]}}